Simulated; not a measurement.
{"formula": "NbVW6", "space_group": "Cmmm", "property": "plasma frequency and Fermi velocity", "method": {"name": "r²SCAN", "program": "The DFT code and BoltzTraP2 26.3.1", "known_error": "In our tests on 28 metals, its plasma frequencies missed the measured ones by 13% in the median and were mostly too high, most of all in the magnets Fe and FeSn, at 1.7 and 2.6 times the measured."}, "notes": ["The sums over the Fermi surface are at 300 K, without spin–orbit coupling. The plasma frequency is Drude's, unscreened. All electrons are taken to have one mean free path λ, which isn't calculated. Correlations that make electrons heavier are left out."], "caution": "Some of these results are doubtful; see the notes after them.", "values": {"plasma_frequency_eV": 6.34, "rms_fermi_velocity_1e5_m_per_s": 8.08, "resistivity_times_mean_free_path_1e-16_ohm_m2": 10.7, "lowest_plasma_frequency_eV": 6.05, "highest_plasma_frequency_eV": 6.62, "resistivity_times_mean_free_path_along_best_axis_1e-16_ohm_m2": 9.92, "resistivity_times_mean_free_path_along_worst_axis_1e-16_ohm_m2": 11.4}, "structure": {"cell": {"a": 6.313, "b": 8.95, "c": 4.468}, "sites": [["Nb", "2a", 0, 0, 0], ["V", "2b", 0.5, 0, 0], ["W", "4e", 0.25, 0.25, 0], ["W", "4h", 0.2547, 0, 0.5], ["W", "4j", 0, 0.2514, 0.5]], "relaxed_in": "r²SCAN", "starting_structure": "a calculated one from the Alexandria database"}, "ground_state": {"method": "r²SCAN", "program": "dft", "energy_above_hull_meV_per_atom": 21, "magnetic_order": "none"}, "notes_on_the_results": {"notes": ["The plasma frequency is 6.62 eV along a, 6.35 along c and 6.05 along b, with a root mean square of 6.34. On their own k-mesh, these sums have 0.37 states per eV and atom at the Fermi level.", "The resistivity times λ is 9.92 × 10⁻¹⁶ Ω m² along a, 10.8 along c and 11.4 along b, with a harmonic mean of 10.7.", "A check of the slopes at some points suggests that the interpolation makes the plasma frequency about 5% too low.", "The remaining notes are on the crystal's structure and ground state.", "Another structure of this formula, one from OQMD in space group P4/mmm, lies 9 meV per atom below the crystal."]}, "run_times": {"this_property": ["r²SCAN single point with band energies (8 atoms, 441 k-points, bands at 115 k-points): 15 s on 4 vCPUs (AMD EPYC).", "r²SCAN single point with band energies, 23 runs (8 atoms, 441 k-points): from 9 s (bands at 283 k-points) to 25 s (bands at 1,388 k-points) on 16 vCPUs (AMD EPYC), summing to 6.7 min.", "BoltzTraP2, band interpolation and Boltzmann transport, 4 runs (8 atoms): from 13 s (9 bands, 115 irreducible k-points) to 34 s (10 bands, 1,793 irreducible k-points) on 4 vCPUs (AMD EPYC), summing to 79 s.", "BoltzTraP2, band interpolation and Boltzmann transport, 2 runs (8 atoms, 10 bands): 1.7 min (4,950 irreducible k-points) and 10 min (13,875 irreducible k-points) on 32 vCPUs (AMD EPYC).", "Together these used 8.3 vCPU-hours."]}}